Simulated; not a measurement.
{"material": "amorphous Sb₂₉Ge₁₀Se₆₁", "family": "infrared chalcogenide glasses", "design": {"base": "Se", "second": "Sb", "second_percent": 29, "third": "Ge", "third_percent": 10, "fourth": null, "fourth_percent": 0}, "nominal_atomic_percent": {"Ge": 10.0, "Sb": 29.0, "Se": 61.0}, "method": "A learned potential (a NEP) cooled 6 melts of about 100 atoms (starting temperature 1200 K) at 0.7 K/ps, under 0.3 GPa, and another, PET-MAD, annealed them. r²SCAN+rVV10 then relaxed each glass's atoms and volume at 0 K. The melts were cooled under a load, which was chosen to bring six trial glasses near their measured densities. So fast a quench leaves more disorder than a real glass has, and the composition may really crystallise or unmix. VASP then calculated the cells in r²SCAN+rVV10 at one k-point, without spin. A cell counts as relaxed if no force is over 0.15 eV/Å. A learned potential proposes how the ions follow a strain or a field, and directions in which it slides are pinned. That can leave one cell's modulus a fifth too high. The moduli are Voigt's averages, an upper bound. Neighbours are counted within 0.4 Å of the sum of their covalent radii but not across four-membered rings, and their means are over the atoms. The mean bond length averages each kind of bond's median. The formation energy is from the elements' crystals and molecules, whose runs had their own cutoff and k-meshes, with no correction. The electrons' responses are plain r²SCAN's. The spectrum is of independent electrons on a finer mesh, with the empty bands raised by HSE06's shift. Tauc's line is fitted where α is 100,000 to 400,000 per cm. The index is at 1550 nm, from that spectrum alone. The index leaves out the defects' absorption, below the Tauc gap or under 0.25 eV in r²SCAN. A nearly gapless cell's index can be a fifth from the others'.", "check_against_measurements": {"summary": "Against measurements on chalcogenide films and glasses, this method's mean error, and its root-mean-square error in a change, were: density 3% low and 4% (32 cases, and 1 with no value); Young's modulus 14% low and 20% (32 cases); index 7% high and 11% (18 cases); dielectric constant κ 4% high and 24% (8 cases, and 2 with no value); Tauc gap 22% low and 29% (27 cases). Over amorphous materials of all sorts, they were 1% high and 2% for 50 bond lengths, and 1% high and 13% for 53 coordination numbers. Between like materials the Tauc gap did no better than predicting no change. There were too few cases to judge dielectric constant κ. No formation energy or thermal conductivity was compared.", "properties": {"density": {"bar": "met", "least_change_taken_as_resolved": "10%"}, "Young's modulus": {"bar": "missed, with an error in a change of 20%, against a bar of 13% and 44% for predicting no change", "least_change_taken_as_resolved": "22%"}, "refractive index": {"bar": "missed, with an error in a change of 11%, against a bar of 3.5% and 22% for predicting no change", "least_change_taken_as_resolved": "13%"}, "mean bond length": {"bar": "missed, with an error in a change of 2.7% among films, against a bar of 2% and 22% for predicting no change", "least_change_taken_as_resolved": "4%"}, "mean coordination number": {"bar": "missed, with an error in a change of 13% (15% among films), against a bar of 10% and 69% for predicting no change", "least_change_taken_as_resolved": "17%"}}, "failed": {"Tauc gap, between like materials": "an error in a change of 29%, against a bar of 9% and 24% for predicting no change"}}, "remarks": ["Tauc's line is fitted to the cells' mean r²SCAN spectrum of independent electrons, raised by that much, where α is 100,000 to 400,000 cm⁻¹."], "density_g_per_cm3": {"mean": 4.924, "standard_error": 0.03, "cells": 6}, "youngs_modulus_gpa": {"mean": 18.603, "standard_error": 0.843, "cells": 6}, "refractive_index": {"mean": 3.021, "standard_error": 0.056, "cells": 4}, "static_dielectric_constant": {"mean": 20.712, "standard_error": 2.535, "cells": 4}, "tauc_gap_ev": {"mean": 1.552, "standard_error": 0.044, "cells": 4}, "mean_coordination": {"mean": 2.617, "standard_error": 0.021, "cells": 6}, "mean_bond_length_angstrom": {"mean": 2.57, "standard_error": 0.005, "cells": 6}, "formation_energy_ev_per_atom": {"mean": -0.198, "standard_error": 0.001, "cells": 6}, "reuss_lower_bound_on_youngs_modulus_gpa": 16.731, "neighbours": {"Ge": {"Sb": {"number": 0.033, "median_distance_angstrom": 2.676}, "Se": {"number": 3.9, "median_distance_angstrom": 2.376}}, "Sb": {"Sb": {"number": 0.103, "median_distance_angstrom": 3.003}, "Se": {"number": 3.103, "median_distance_angstrom": 2.646}}, "Se": {"Ge": {"number": 0.639, "median_distance_angstrom": 2.376}, "Sb": {"number": 1.475, "median_distance_angstrom": 2.646}}}, "spectrum": {"note": "Near and below the gap it includes the defect states that so fast a quench leaves.", "photon_energy_ev": [0.6, 1.1, 1.6, 2.1, 2.6, 3.1, 3.6, 4.1, 4.6], "epsilon_2": [0.0, 0.0, 0.618, 2.995, 7.628, 10.713, 11.885, 11.792, 10.956]}, "notes_on_the_results": {"remarks": ["HSE06's highest filled and lowest empty levels at Γ, which may be a defect's, lie 1.85, 1.46, 1.55, 1.44 eV apart in the cells. It puts the six levels on each side of the gap 0.43 eV further apart, on average, than r²SCAN does.", "The cells' own indices are 2.914, 3.124, 2.934, 3.107, and those cells' mean density is 4.921 g/cm³."]}, "run_times": ["melt and quench on a learned NEP in LAMMPS, and an anneal on PET-MAD-S 1.6, 6 runs (98 to 102 atoms): 1,180 to 1,716 s each on 4 vCPUs (AMD EPYC).", "r²SCAN+rVV10 relaxation in VASP, 6 runs (98 to 102 atoms): 371 to 2,565 s each on 16 vCPUs (AMD EPYC, Intel Xeon).", "r²SCAN response to a field in VASP, 4 runs (98 to 102 atoms): 901 to 5,350 s each on 16 vCPUs (AMD EPYC, Intel Xeon).", "r²SCAN+rVV10 force constants in VASP, 4 runs (98 to 102 atoms): 383 to 601 s each on 16 vCPUs (AMD EPYC, Intel Xeon).", "r²SCAN+rVV10 elastic constants in VASP, 6 runs (98 to 102 atoms): 641 to 1,210 s each on 16 vCPUs (AMD EPYC).", "HSE06 levels in VASP, 4 runs (98 to 102 atoms): 155 to 247 s each on 16 vCPUs (AMD EPYC, Intel Xeon).", "r²SCAN optical spectrum in VASP, 4 runs (98 to 102 atoms): 377 to 747 s each on 16 vCPUs (AMD EPYC, Intel Xeon)."]}